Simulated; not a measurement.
{"formula": "Sr4RhO6", "space_group": "R-3c", "property": "phonon spectrum", "method": {"name": "harmonic phonons by finite displacements in r²SCAN", "program": "The DFT code for the forces and phonopy 4.13 for the interpolation, with our own scripts for the force constants and sums", "known_error": "In our tests of r²SCAN on magnetic insulators, mostly with a U, the highest optical frequency at Γ, without any longitudinal shift, was typically 1% from the measured one and at worst 35% (17 crystals), and the entropy, which lacks the spins' part, up to 22% too low (4)."}, "notes": ["The force constants are from frozen waves at 6 distinct wavevectors, on a superlattice that is at least 13 Å across.", "Its magnetic state has less symmetry than its space group, as has any distortion that comes with it, which can split modes, and where it makes two kinds of one named point, the softer is listed.", "The sums over the modes are given whether or not the crystal survives to each temperature, and leave out anharmonicity, thermal expansion and the spins' part.", "An instability between the calculated wavevectors could be missed, as could a weak one to a uniform strain.", "The Debye temperature is that of a Debye spectrum with the same mean frequency, and can lie far from the usual one, which rests on the sound waves.", "The dispersion's lines are in the reciprocal axes of the conventional cell, and run from Γ up to the wave that doubles the primitive cell. A point with * is interpolated, which is least sure for the lowest branches, and can make a real mode imaginary. The moments make some equivalent directions unlike. Each line is only one of those, and its indices don't say which. Without the LO–TO splitting, its longitudinal modes may be too low at ζ = 0, and any interpolated point is less sure.", "Wavevectors q are in the reciprocal axes of the conventional cell.", "The remaining notes are on the crystal's structure and ground state.", "r²SCAN can choose the wrong magnetic order, or give one to a crystal that really has none."], "caution": "Some of these results are doubtful; see the notes after them.", "values": {"has_imaginary_modes": false, "highest_frequency_cm-1": 568, "optical_frequencies_at_gamma_cm-1": [81, 81, 108, 109, 110, 113, 115, 116, 125, 128, 136, 137, 152, 154, 155, 155, 156, 162, 170, 170, 173, 175, 186, 189, 189, 194, 204, 226, 238, 259, 260, 264, 292, 294, 301, 319, 320, 333, 338, 352, 358, 370, 375, 378, 391, 391, 400, 402, 406, 411, 421, 436, 441, 445, 452, 454, 463, 485, 487, 492, 502, 505, 556], "frequencies_at_zone_boundary_cm-1": {"q = (1/2, 0, 1/2)": [61, 62, 73, 74, 106, 109, 117, 117, 119, 119, 121, 121, 127, 130, 133, 133, 141, 141, 148, 148, 164, 166, 174, 175, 179, 181, 183, 187, 206, 208, 230, 232, 264, 269, 272, 276, 292, 297, 328, 329, 332, 335, 360, 363, 369, 369, 381, 391, 393, 397, 400, 405, 410, 413, 426, 442, 453, 454, 462, 467, 482, 483, 485, 487, 549, 556], "q = (0, 1/2, 1)": [73, 80, 94, 96, 97, 98, 100, 107, 109, 115, 123, 131, 131, 136, 138, 141, 143, 145, 147, 152, 159, 170, 173, 173, 180, 187, 192, 192, 196, 205, 206, 243, 251, 259, 270, 286, 298, 301, 320, 333, 345, 349, 352, 360, 361, 376, 378, 389, 392, 392, 397, 400, 415, 420, 422, 434, 445, 453, 459, 469, 469, 492, 502, 510, 542, 562], "q = (0, 0, 3/2)": [96, 96, 98, 98, 104, 104, 110, 110, 113, 113, 123, 123, 128, 128, 130, 130, 144, 144, 158, 158, 162, 162, 173, 173, 178, 178, 181, 181, 194, 194, 235, 235, 258, 258, 268, 268, 303, 303, 335, 335, 340, 340, 354, 354, 364, 364, 385, 385, 392, 392, 397, 397, 414, 414, 421, 421, 437, 437, 459, 459, 510, 510, 526, 526, 537, 537]}, "dispersion_cm-1": {"(ζ, 0, 0)": {"ζ = 0": [0, 0, 0, 81, 81, 108, 109, 110, 113, 115, 116, 125, 128, 136, 137, 152, 154, 155, 155, 156, 161, 170, 170, 173, 175, 186, 189, 189, 194, 204, 226, 238, 259, 260, 264, 292, 294, 301, 319, 320, 333, 338, 352, 358, 370, 375, 378, 391, 391, 401, 402, 406, 411, 421, 436, 441, 445, 452, 454, 463, 485, 487, 492, 502, 505, 556], "ζ = 3/4*": [76, 82, 85, 86, 104, 106, 107, 110, 114, 114, 117, 122, 123, 132, 134, 139, 141, 150, 155, 157, 165, 167, 172, 174, 176, 183, 189, 194, 194, 203, 207, 244, 251, 262, 265, 287, 293, 303, 325, 336, 337, 341, 359, 360, 363, 372, 378, 381, 391, 394, 405, 406, 416, 422, 426, 434, 438, 443, 461, 462, 479, 482, 516, 521, 535, 552], "ζ = 3/2": [74, 78, 94, 96, 98, 101, 103, 105, 109, 112, 121, 131, 133, 135, 138, 140, 141, 142, 147, 155, 161, 172, 172, 174, 180, 183, 186, 190, 195, 202, 204, 243, 254, 263, 267, 283, 298, 306, 318, 327, 347, 351, 352, 360, 361, 375, 376, 379, 393, 396, 398, 402, 411, 414, 421, 430, 444, 451, 465, 467, 472, 493, 498, 501, 550, 568]}, "(ζ, ζ, 0)": {"ζ = 0": [0, 0, 0, 81, 81, 108, 109, 110, 113, 115, 116, 125, 128, 136, 137, 152, 154, 155, 155, 156, 161, 170, 170, 173, 175, 186, 189, 189, 194, 204, 226, 238, 259, 260, 264, 292, 294, 301, 319, 320, 333, 338, 352, 358, 370, 375, 378, 391, 391, 401, 402, 406, 411, 421, 436, 441, 445, 452, 454, 463, 485, 487, 492, 502, 505, 556], "ζ = 1/3*": [61, 70, 76, 93, 100, 102, 106, 110, 114, 116, 123, 125, 127, 130, 133, 139, 142, 147, 148, 160, 164, 168, 173, 174, 179, 183, 191, 194, 202, 203, 208, 241, 253, 262, 269, 289, 295, 299, 322, 328, 337, 344, 356, 364, 368, 370, 378, 388, 392, 394, 400, 404, 411, 421, 427, 435, 447, 454, 460, 462, 474, 488, 498, 510, 534, 561], "ζ = 1/2": [73, 80, 94, 96, 97, 98, 100, 107, 109, 115, 123, 131, 131, 136, 138, 141, 143, 145, 147, 152, 159, 170, 173, 173, 180, 187, 192, 192, 196, 205, 206, 243, 251, 259, 270, 286, 298, 301, 320, 333, 345, 349, 352, 360, 361, 376, 378, 389, 392, 392, 397, 400, 415, 420, 422, 434, 445, 453, 459, 469, 469, 492, 502, 510, 542, 562]}, "(0, 0, ζ)": {"ζ = 0": [0, 0, 0, 81, 81, 108, 109, 110, 113, 115, 116, 125, 128, 136, 137, 152, 154, 155, 155, 156, 161, 170, 170, 173, 175, 186, 189, 189, 194, 204, 226, 238, 259, 260, 264, 292, 294, 301, 319, 320, 333, 338, 352, 358, 370, 375, 378, 391, 391, 401, 402, 406, 411, 421, 436, 441, 445, 452, 454, 463, 485, 487, 492, 502, 505, 556], "ζ = 3/4*": [66, 66, 88, 89, 100, 106, 108, 110, 110, 114, 114, 122, 123, 127, 138, 146, 152, 152, 159, 160, 163, 166, 168, 171, 175, 176, 188, 188, 189, 205, 223, 242, 259, 263, 273, 278, 286, 306, 328, 329, 339, 340, 353, 362, 363, 375, 377, 385, 393, 397, 401, 409, 418, 423, 430, 435, 437, 451, 452, 463, 476, 481, 495, 532, 537, 549], "ζ = 3/2": [96, 96, 98, 98, 104, 104, 110, 110, 113, 113, 123, 123, 128, 128, 130, 130, 144, 144, 158, 158, 162, 162, 173, 173, 178, 178, 181, 181, 194, 194, 235, 235, 258, 258, 268, 268, 303, 303, 335, 335, 340, 340, 354, 354, 364, 364, 385, 385, 392, 392, 397, 397, 414, 414, 421, 421, 437, 437, 459, 459, 510, 510, 526, 526, 537, 537]}}, "density_of_states": {"bin_width_cm-1": 40, "percent_of_modes": [0, 3, 13, 14, 13, 4, 5, 4, 8, 11, 9, 7, 5, 3, 0]}, "mean_frequency_cm-1": 273, "mean_frequency_by_element_cm-1": {"Sr": 143, "Rh": 248, "O": 363}, "debye_temperature_of_the_mean_frequency_K": 523, "widest_gap_cm-1": 11, "branch_groups": [{"branches": 38, "range_cm-1": [0, 307], "kinetic_energy_percent": {"Sr": 62, "O": 27, "Rh": 11}}, {"branches": 28, "range_cm-1": [318, 568], "kinetic_energy_percent": {"O": 91}}], "zero_point_energy_meV_per_atom": 50.7, "vibrational_free_energy_meV_per_atom": {"50 K": 50, "100 K": 48, "200 K": 37, "298 K": 16, "600 K": -87, "1000 K": -280}, "vibrational_entropy_J_per_K_mol_atoms": {"50 K": 1.6, "100 K": 6.4, "200 K": 16.3, "298 K": 24.1, "600 K": 40.0, "1000 K": 52.4}, "isochoric_heat_capacity_J_per_K_mol_atoms": {"50 K": 4.0, "100 K": 10.3, "200 K": 17.9, "298 K": 21.1, "600 K": 23.9, "1000 K": 24.5}, "isochoric_specific_heat_at_298_K_J_per_g_K": 0.423, "mean_on_site_force_constant_N_per_m": {"Sr": 122, "Rh": 492, "O": 135}, "rms_displacement_along_one_axis_at_298_K_Å": {"Sr": 0.08, "Rh": 0.059, "O": 0.085}, "rms_displacement_along_one_axis_at_0_K_Å": {"Sr": 0.039, "Rh": 0.03, "O": 0.058}, "rms_displacement_by_axis_at_298_K_Å": {"Sr": {"c": 0.076, "perpendicular to c": 0.081}, "Rh": {"c": 0.056, "perpendicular to c": 0.061}, "O": {"c": 0.08, "perpendicular to c": 0.087}}}, "structure": {"cell": {"a": 9.725, "c": 11.852}, "sites": [["Sr", "6a", 0, 0, 0.25], ["Sr", "18e", 0.3677, 0, 0.25], ["Rh", "6b", 0, 0, 0], ["O", "36f", 0.0267, 0.1842, 0.4009]], "relaxed_in": "r²SCAN", "starting_structure": "a calculated one from the Materials Project"}, "ground_state": {"method": "r²SCAN", "program": "dft", "energy_above_hull_meV_per_atom": 0, "magnetic_order": "ferromagnetic", "kind_of_order_is_decided_in_this_method": false}, "notes_on_the_results": {"notes": ["With so small a gap the electrons are smeared by 0.15 eV, as a metal's are, which can put some of them across it.", "The band gap in r²SCAN is too small for Born charges, so the LO–TO splitting is left out near Γ, and the top of each band of modes may be too low. So may the highest frequency, and any gap between the bands may be too wide or not be real.", "The zone's boundary is listed only where a wave doubles the cell. The softest mode there has 76% of its kinetic energy on Sr, 13% on O and 11% on Rh, and moves the atoms mostly perpendicular to c. Sr moves furthest.", "The forces are those of its calculated ferromagnetic order at 0 K.", "The remaining notes are on the crystal's structure and ground state.", "The magnetic order is undecided, since the lowest states are too close to rank with confidence.", "A distortion to a lower symmetry strains the crystal by up to 0.8% and shifts atoms by up to 0.04 Å, which is averaged out in the structure that is given.", "Without a U, the gap in r²SCAN of a compound with moments on an open d shell can be several times too narrow.", "The ground state leaves out spin–orbit coupling, which is strong on Rh, and can change or remove the moments, and with them the order and any gap."]}, "run_times": {"this_property": ["r²SCAN single point, 161 runs (spin-polarised): from 37 s (22 atoms, 128 k-points) to 6.1 min (44 atoms, 64 k-points) on 16 vCPUs, summing to 5.7 h.", "phonopy, phonon spectrum and thermal properties from given force constants (22 atoms): 2 s on 4 vCPUs (Intel Xeon).", "phonopy, phonon density of states from given force constants (22 atoms): 1 s on 4 vCPUs (Intel Xeon).", "phonopy, phonon dispersion from given force constants (22 atoms): 1 s on 4 vCPUs (Intel Xeon).", "Together these used 91 vCPU-hours."]}}